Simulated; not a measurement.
{"formula": "FeSe2", "space_group": "Pnnm", "property": "relaxed structure and ground state", "method": {"name": "MS2", "program": "VASP 6.6.1", "in_general": "The crystal is relaxed with density functional theory in VASP, a plane-wave PAW code, using MS2, a meta-GGA functional, with spin. DFT starts from a learned potential's guess (PET-MAD or PET-OMat) where that lies near the starting structure, and from the starting structure too where the guess goes far. A few collinear magnetic orders are tried wherever a moment survives, and the relaxation keeps the starting symmetry unless such an order lowers it. All this is at 0 K, for perfectly ordered crystals, without zero-point energy, spin–orbit coupling, a Hubbard U or long-range dispersion forces. VASP gives the energies, forces and stresses, and our own optimiser moves the atoms and the cell, with the stress corrected for the finite cutoff. In our tests, runs on one structure settled in states up to 0.17 eV per atom apart, and volumes were up to 8% too small."}, "structure": {"cell": {"a": 4.754, "b": 5.759, "c": 3.596}, "sites": [["Fe", "2a", 0, 0, 0], ["Se", "4g", 0.2094, 0.3726, 0]], "relaxed_in": "MS2", "starting_structure": "a measured one from the Crystallography Open Database", "before_relaxation": {"space_group": "Pnnm", "cell": {"a": 4.788, "b": 5.778, "c": 3.582}, "sites": [["Fe", "2a", 0, 0, 0], ["Se", "4g", 0.2148, 0.3692, 0]]}}, "values": {"volume_Å3_per_atom": 16.41, "density_g_per_cm3": 7.21, "formation_energy_eV_per_atom": -0.51, "band_gap_eV": 1.21, "least_direct_gap_eV": 1.64, "magnetic_order": "none"}, "measured": ["Measured at 198 K: a = 4.788 Å, b = 5.778 Å and c = 3.582 Å (Lavina et al., Crystals, 2018; COD 9017436). The relaxed volume is 0.7% smaller. In the measured cell, the relaxed fractional coordinates put every atom within 0.04 Å of its measured place."], "notes_on_the_results": {"notes": ["Relaxed FeSe₂: space group Pnnm, 6 atoms in the primitive cell, 16.41 Å³ per atom, 7.21 g/cm³", "Neighbours: Fe has 6 Se (2 at 2.37 and 4 at 2.38 Å) [FeSe₆ octahedron, angles 82 to 98°]. Se has 3 Fe (1 at 2.37 and 2 at 2.38 Å) and 1 Se at 2.47 Å. The shortest Fe–Fe distance is 3.60 Å.", "Formation energy: −0.510 eV per atom, from ferromagnetic bcc Fe (space group Im-3m) and trigonal Se (space group P3_121).", "Magnetism: no moments. No lower state came from starting with parallel or opposed spins.", "Band gap (MS2): 1.21 eV, indirect, from a point near k = (0.37, 0, 0) to a point near k = (0, 0.37, 0). The least direct gap is 1.64 eV, at a point near k = (0, 0.37, 0). Here k is in the reciprocal axes of the conventional cell."]}, "run_times": {"this_calculation": ["VASP, MS2 single point, 8 runs (6 atoms): from 55 s (54 k-points, light settings) to 1.7 h (210 k-points, spin-polarised, light settings) on 4 vCPUs, summing to 2.8 h.", "VASP, MS2 single point, 3 runs (12 atoms, spin-polarised, light settings): from 22 min (128 k-points) to 2.1 h (120 k-points) on 16 vCPUs, summing to 4.3 h.", "The learned potential PET-OMat, finite-difference Hessian to precondition DFT's relaxation (6 atoms): 11 s on 4 vCPUs (Intel Xeon).", "VASP, MS2 relaxation (6 atoms, 48 k-points, 4 steps): 5.4 min on 4 vCPUs (AMD EPYC).", "VASP, MS2 single point with band energies (6 atoms, 90 k-points, bands at 148 k-points): 5.8 min on 4 vCPUs (Intel Xeon).", "Together these used 81 vCPU-hours."]}}